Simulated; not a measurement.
{"reaction": "ZnClI → ZnCl + I", "what": "Loss of I from chloroiodozinc as a radical, in the gas", "about": "Each species is calculated as one uncharged molecule in vacuum, in its lowest form found, whatever its form in a real solid, liquid or vapour. Molecules are chosen to fill series, and some have never been made.", "series": ["Loss of I from MClI as a radical, in the gas", "Loss of X from ZnClX as a radical, in the gas", "Loss of I from ZnIZ as a radical, in the gas"], "method": {"program": "The DFT code, in Gaussian basis sets, with all electrons and scalar relativity (X2C).", "structures": "Shapes, conformers and spins were searched with the learned potential OrbMol-v2. The lowest few of each spin were then relaxed in PBE0-D3(BJ), which also gave the harmonic vibrations. That used x2c-TZVPPall on C and H, and the energies' basis on other atoms.", "energies": "Single points on those structures, each with a search for lower electronic states, in x2c-TZVPPall (quadruple zeta from K on) with added diffuse functions, and with no counterpoise correction. Open shells are unrestricted, and so is a singlet where that lowers it. Each species has the spin that is lowest in ωB97M-V, which is the main method. ωB97M(2) is a double hybrid.", "CCSD(T)": "On restricted Hartree–Fock orbitals, in x2c-TZVPPall, plus MP2's change on going to x2c-QZVPPall with added diffuse functions. Hf to Hg instead have cc-pwCVTZ-PP and cc-pwCVQZ-PP, with core potentials. The valence is correlated, with any shells just under it, and the rest is frozen. It isn't extrapolated to a complete basis.", "thermal_terms": "An ideal gas at 1 bar, of rigid rotors with PBE0-D3(BJ)'s unscaled harmonic vibrations. The entropy of modes under about 100 cm⁻¹ is damped by Grimme's formula. Only one conformer counts, so entropies and free energies of floppy molecules are rough. All the methods share these terms, and the spin–orbit shift.", "charges_and_bond_orders": "Intrinsic charges and spin populations come from the DFT code's own form of intrinsic atomic orbitals, and bond orders are Wiberg–Mayer indices in similar orbitals.", "spin_orbit_coupling": "Its shift is that of self-consistent two-component PBE0, in a triple-zeta basis with spin–orbit core potentials on heavy atoms. A light degenerate radical has its first-order lowering instead, and a free F, Cl or Br atom has its hydride's shift plus that lowering (an atom's from the DFT code's built-in PBE atom)."}, "check_against_measurements": "On 36 measured main-group bond enthalpies (nearly all to H, halogens or alkyls, and none of them to Ga or In), ωB97M-V is off by a mean of 10 kJ/mol (3.1%), and passes the marks that were set beforehand. Its changes between like molecules are 18% off, and 40 of the 40 clear ones have the right sign. The other methods' mean errors are PBE0-D3(BJ) 4.7% on 39, r²SCAN-D4 5.4% on 39, ωB97M(2) 3.3%, CCSD(T) 3.3% on 38. Cases that the two ωB97M functionals were probably fitted to don't count for those.", "check_of_the_search": "Of 139 random reactions that were searched again, with 2.5 times the effort and other random starts, 0 of 263 species and 2 of 32 saddles came out over 4 kJ/mol lower. The largest fall in a barrier was 41 kJ/mol (13%). The reaction enthalpies moved by a mean of 0.1 kJ/mol (0.04%). That leaves out 1 whose repeat hadn't ended.", "products_less_reactants": {"enthalpy_at_298_K_kJ_per_mol": {"ωB97M-V": 306.3, "PBE0-D3(BJ)": 310.3, "r²SCAN-D4": 309.9, "ωB97M(2)": 318.5, "CCSD(T)": 321.6}, "agreement": "The 5 values agree on its sign. They span 15 kJ/mol, or 5% of ωB97M-V's.", "its_parts_kJ_per_mol": {"ωB97M-V electronic energy": 339.7, "spin–orbit shift": -31.5, "PBE0-D3(BJ) zero-point energy": -2.9, "heating to 298 K": 1.1}, "PBE0-D3(BJ)_entropy_at_298_K_J_per_mol_K": 127, "ωB97M-V_Gibbs_energy_at_1_bar_kJ_per_mol": {"298 K": 268, "500 K": 241, "700 K": 215}, "D3(BJ)_dispersion's_part_of_PBE0's_value_kJ_per_mol": 4.5}, "the_broken_bond_in_PBE0-D3(BJ)": {"ligand": "I", "distances_Å": {"Zn–I": 2.384}, "bond_order": 0.63, "relaxed_force_constant_N_per_m": 192, "ligand's_intrinsic_charge_e": -0.56, "ligand's_Bader_charge_e": -0.38, "electronic_energy_to_part_the_unrelaxed_fragments_kJ_per_mol": 345, "their_relaxation_afterwards_kJ_per_mol": {"the rest": -3, "the ligand": 0}}, "ceilings_on_the_rate": {"method": "A rough ceiling, as no path was searched: the equilibrium constant, times the rate at which the two products would rejoin if every collision of hard spheres 5 Å across did so, and at most kT/h. A barrier to rejoining, a change of spin or the need to line up makes the real rate lower, perhaps by powers of ten. It's the forward rate alone, in the high-pressure limit, so a small molecule at a reactor's pressure can be far slower, and a surface far faster. The rates aren't checked against measurements, and an error of 10 kJ/mol changes one 8-fold at 300 °C. The methods share their entropies, whose error can be tenfold too, and isn't in the spread.", "200 °C": {"log10_of_the_rate_per_s": {"ωB97M-V": -17.3, "PBE0-D3(BJ)": -17.8, "r²SCAN-D4": -17.7, "ωB97M(2)": -18.7, "CCSD(T)": -19.0}, "spread_across_methods_in_powers_of_ten": 1.7, "in_ωB97M-V": {"set_by": "the products' parting", "ΔH_kJ_per_mol": 306, "log10_of_the_prefactor_of_exp(−ΔH/RT)_per_s": 16.4}}, "300 °C": {"log10_of_the_rate_per_s": {"ωB97M-V": -11.4, "PBE0-D3(BJ)": -11.8, "r²SCAN-D4": -11.8, "ωB97M(2)": -12.6, "CCSD(T)": -12.8}, "spread_across_methods_in_powers_of_ten": 1.4, "in_ωB97M-V": {"set_by": "the products' parting", "ΔH_kJ_per_mol": 305, "log10_of_the_prefactor_of_exp(−ΔH/RT)_per_s": 16.4}}, "400 °C": {"log10_of_the_rate_per_s": {"ωB97M-V": -7.3, "PBE0-D3(BJ)": -7.6, "r²SCAN-D4": -7.6, "ωB97M(2)": -8.2, "CCSD(T)": -8.5}, "spread_across_methods_in_powers_of_ten": 1.2, "in_ωB97M-V": {"set_by": "the products' parting", "ΔH_kJ_per_mol": 305, "log10_of_the_prefactor_of_exp(−ΔH/RT)_per_s": 16.4}}}, "species": [{"species": "ZnClI", "name": "chloroiodozinc", "formula": "ClIZn", "spin": "singlet", "starts_relaxed": {"by the learned potential": 8, "by DFT, until clearly higher": 3}, "in_PBE0-D3(BJ)": {"bonds_to_the_centre": [{"ligand": "Cl", "count": 1, "distances_Å": {"Zn–Cl": 2.077}, "bond_order": 0.47, "relaxed_force_constant_N_per_m": 262, "ligand's_intrinsic_charge_e": -0.69}, {"ligand": "I", "count": 1, "distances_Å": {"Zn–I": 2.384}, "bond_order": 0.63, "relaxed_force_constant_N_per_m": 192, "ligand's_intrinsic_charge_e": -0.56}], "angles_degrees": {"Cl–Zn–I": [180]}, "centre's_charge_e": {"intrinsic": 1.25, "Bader": 0.94}, "dipole_moment_D": 0.84, "highest_filled_level_eV": -8.12, "orbital_gap_eV": 6.33, "zero_point_energy_kJ_per_mol": 5.2, "entropy_at_298_K_J_per_mol_K": 298, "strongest_harmonic_infrared_bands_[cm⁻¹,km/mol]": [[229, 1], [464, 68]], "atoms_Å": "Zn 0.000 0.000 0.000; Cl 1.943 -0.176 0.712; I -2.230 0.202 -0.819"}}, {"species": "ZnCl", "name": "zinc monochloride", "formula": "ClZn", "spin": "doublet", "⟨S²⟩_in_ωB97M-V": 0.753, "starts_relaxed": {"by the learned potential": 8, "by DFT, until clearly higher": 1}, "in_PBE0-D3(BJ)": {"bonds_to_the_centre": [{"ligand": "Cl", "count": 1, "distances_Å": {"Zn–Cl": 2.141}, "bond_order": 0.5, "relaxed_force_constant_N_per_m": 191, "ligand's_intrinsic_charge_e": -0.76}], "centre's_charge_e": {"intrinsic": 0.76, "Bader": 0.58}, "centre's_intrinsic_spin_population": 0.76, "dipole_moment_D": 2.68, "highest_filled_level_eV": -6.67, "orbital_gap_eV": 3.07, "zero_point_energy_kJ_per_mol": 2.2, "entropy_at_298_K_J_per_mol_K": 244, "strongest_harmonic_infrared_bands_[cm⁻¹,km/mol]": [[376, 42]], "atoms_Å": "Zn 0.000 0.000 0.000; Cl 0.016 0.738 2.009"}}, {"species": "I", "name": "iodine atom", "formula": "I", "smiles": "[I]", "spin": "doublet", "⟨S²⟩_in_ωB97M-V": 0.753}], "run_times": ["search over shapes, conformers and spins, with the learned potential OrbMol-v2, 2 runs (2 to 3 atoms): 15 s each on 4 vCPUs (AMD EPYC).", "PBE0-D3(BJ) relaxations and vibrations, in the DFT code, 3 runs (1 to 3 atoms): 6 to 142 s each on 4 vCPUs (AMD EPYC).", "single points in four functionals, with PBE0's charges and bond orders, in the DFT code, 3 runs (1 to 3 atoms): 7 to 56 s each on 4 vCPUs (AMD EPYC).", "PBE0 single points without and with spin–orbit coupling, in the DFT code, 3 runs (1 to 3 atoms): 4 to 11 s each on 4 vCPUs (AMD EPYC).", "CCSD(T) in a triple-zeta basis, and MP2 in a quadruple-zeta one, in the DFT code (3 atoms): 13 s on 8 vCPUs (AMD EPYC).", "CCSD(T) in a triple-zeta basis, and MP2 in a quadruple-zeta one, in the DFT code, 2 runs (1 to 2 atoms): 5 to 9 s each on 4 vCPUs (AMD EPYC).", "PBE0-D3(BJ) single points of the two unrelaxed fragments, in the DFT code (2 atoms): 5 s on 4 vCPUs (AMD EPYC)."]}